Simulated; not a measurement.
{"formula": "BiInS2", "space_group": "P2", "property": "band gap", "method": {"name": "HSE06, without phonons or spin–orbit coupling, but for the values that name the coupling", "program": "dft", "known_error": "In our tests HSE06 closed several narrow gaps, of up to 0.3 eV, and an optical one of 0.75 eV. A zero can also be false where the real crystal has a lower symmetry."}, "notes": ["The calculation keeps the crystal's symmetry, so it could miss a gap that needs orbitals or charges to order, or atoms to pair."], "structure": {"cell": {"a": 6.675, "b": 3.641, "c": 8.308, "beta": 97.6}, "sites": [["Bi", "2e", 0.2347, 0, 0.4992], ["In", "1a", 0, 0.3099, 0], ["In", "1c", 0.5, 0.8221, 0], ["S", "2e", 0.1978, 0.819, 0.1793], ["S", "2e", 0.299, 0.3124, 0.8247]], "relaxed_in": "r²SCAN+rVV10", "starting_structure": "a calculated one from the Alexandria database"}, "values": {"band_gap_eV": 0.0, "band_gap_with_spin_orbit_eV": 0.0}, "ground_state": {"method": "r²SCAN+rVV10", "program": "dft", "energy_above_hull_meV_per_atom": 49, "band_gap_eV": 0.0, "band_gap_with_spin_orbit_eV": 0.0, "magnetic_order": "none"}, "notes_on_the_results": {"notes": ["When HSE06 is made self-consistent with spin–orbit coupling, there is still no gap.", "The remaining notes are on the crystal's structure and ground state.", "Another structure of this formula, one from Alexandria in space group P2_1/m, lies 19 meV per atom below the crystal.", "Spin–orbit coupling takes the ground state's density of states at the Fermi level from 0.13 to 0.23 per eV per atom."]}, "run_times": {"this_property": ["HSE06 single point with band energies (8 atoms, 80 k-points, bands at 6 k-points): 27 s on 16 vCPUs (AMD EPYC).", "r²SCAN+SOC single point with band energies (8 atoms, 140 k-points, with a search for the band edges over many further k-points): 16 s on 16 vCPUs (AMD EPYC).", "HSE06+SOC single point with band energies (8 atoms, 80 k-points, bands at 5 k-points): 3.0 min on 16 vCPUs (AMD EPYC).", "r²SCAN single point (8 atoms, 48 k-points): 9 s on 4 vCPUs (AMD EPYC).", "r²SCAN single point (8 atoms, 440 k-points): 10 s on 16 vCPUs (AMD EPYC).", "r²SCAN single point with band energies (8 atoms, 240 k-points, bands at 316 k-points): 14 s on 16 vCPUs (AMD EPYC).", "Together these used 67 vCPU-minutes."]}}